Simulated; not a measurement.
{"formula": "Sc5Se4S", "space_group": "I4/m", "property": "Bader charges", "method": {"name": "r²SCAN, with Bader's analysis of the density", "program": "our DFT code", "known_error": "In our tests on over 100 crystals, our DFT code's and VASP's mean charges of an element differed by 0.01 e in the median, and by about 0.3 e at most, in perchlorates, where our DFT code's match a calculation with all the electrons."}, "notes": ["A Bader charge is not an oxidation state: in a salt it's usually smaller, and in an alloy it also counts how the atoms share the space.", "Our own script averages the atoms' charges, and gives any maximum of the density on a bond between two like atoms of a non-metal or metalloid to those atoms.", "Electrons between the atoms, as in an electride, count as an atom's unless the density has a maximum there."], "structure": {"cell": {"a": 8.586, "c": 5.397}, "sites": [["Sc", "2a", 0, 0, 0], ["Sc", "8h", 0.2261, 0.4062, 0], ["Se", "8h", 0.0937, 0.6969, 0], ["S", "2b", 0, 0, 0.5]], "relaxed_in": "r²SCAN", "starting_structure": "a calculated one from the Alexandria database"}, "values": {"mean_charges_e": {"Sc": 1.58, "Se": -1.51, "S": -1.87}, "mean_basin_volumes_Å3": {"Sc": 11.4, "Se": 29.1, "S": 25.5}}, "ground_state": {"method": "r²SCAN", "program": "our DFT code", "energy_above_hull_meV_per_atom": 36, "magnetic_order": "none"}, "run_times": {"this_property": ["Our DFT code, r²SCAN single point with Bader charges (10 atoms, 500 k-points): 27 s on 4 vCPUs (AMD EPYC)."]}}